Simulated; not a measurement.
{"material": "amorphous Si₁₅Se₈₅", "family": "infrared chalcogenide glasses", "design": {"base": "Se", "second": "Si", "second_percent": 15, "third": null, "third_percent": 0, "fourth": null, "fourth_percent": 0}, "nominal_atomic_percent": {"Se": 85.0, "Si": 15.0}, "method": "One cell of this glass, which learned potentials quenched from the melt and DFT then relaxed. One cell's values scatter about the glass's. The melts were cooled under a load, which was chosen to bring six trial glasses near their measured densities. So fast a quench leaves more disorder than a real glass has, and the composition may really crystallise or unmix. VASP then calculated the cells in r²SCAN+rVV10 at one k-point, without spin. A cell counts as relaxed if no force is over 0.15 eV/Å. A learned potential proposes how the ions follow a strain or a field, and directions in which it slides are pinned. That can leave one cell's modulus a fifth too high. The moduli are Voigt's averages, an upper bound. Neighbours are counted within 0.4 Å of the sum of their covalent radii but not across four-membered rings, and their means are over the atoms. The mean bond length averages each kind of bond's median. The formation energy is from the elements' crystals and molecules, whose runs had their own cutoff and k-meshes, with no correction. The electrons' responses are plain r²SCAN's. The spectrum is of independent electrons on a finer mesh, with the empty bands raised by HSE06's shift. Tauc's line is fitted where α is 100,000 to 400,000 per cm. The index is at 1550 nm, from that spectrum alone. The index leaves out the defects' absorption, below the Tauc gap or under 0.25 eV in r²SCAN. A nearly gapless cell's index can be a fifth from the others'.", "check_against_measurements": {"summary": "Against measurements on chalcogenide films and glasses, this method's mean error, and its root-mean-square error in a change, were: density 3% low and 4% (32 cases, and 1 with no value); Young's modulus 14% low and 20% (32 cases); index 7% high and 11% (18 cases); dielectric constant κ 4% high and 24% (8 cases, and 2 with no value); Tauc gap 22% low and 29% (27 cases). Over amorphous materials of all sorts, they were 1% high and 2% for 50 bond lengths, and 1% high and 13% for 53 coordination numbers. Between like materials the Tauc gap did no better than predicting no change. There were too few cases to judge dielectric constant κ. No formation energy or thermal conductivity was compared.", "properties": {"density": {"bar": "met", "least_change_taken_as_resolved": "10%"}, "Young's modulus": {"bar": "missed, with an error in a change of 20%, against a bar of 13% and 44% for predicting no change", "least_change_taken_as_resolved": "22%"}, "refractive index": {"bar": "missed, with an error in a change of 11%, against a bar of 3.5% and 22% for predicting no change", "least_change_taken_as_resolved": "13%"}, "mean bond length": {"bar": "missed, with an error in a change of 2.7% among films, against a bar of 2% and 22% for predicting no change", "least_change_taken_as_resolved": "4%"}, "mean coordination number": {"bar": "missed, with an error in a change of 13% (15% among films), against a bar of 10% and 69% for predicting no change", "least_change_taken_as_resolved": "17%"}}, "failed": {"Tauc gap, between like materials": "an error in a change of 29%, against a bar of 9% and 24% for predicting no change"}}, "atoms_in_the_cell": {"Se": 85, "Si": 15}, "density_g_per_cm3": 3.709, "mean_coordination": 2.3, "mean_bond_length_angstrom": 2.322, "formation_energy_ev_per_atom": -0.134, "failures": ["It gave no elastic constants. They came out unstable, which this method's noise can cause."], "structure_from_the_learned_potential": {"cubic_cell_side_angstrom": 14.488, "positions_angstrom": {"Se": [[10.41, 9.314, 7.428], [9.511, 9.782, 2.474], [0.269, 13.328, 1.484], [6.57, 9.102, 0.372], [2.462, 1.901, 6.154], [11.007, 14.405, 0.497], [5.337, 11.338, 10.209], [5.338, 5.343, 12.588], [4.216, 2.176, 0.691], [1.376, 12.109, 11.281], [5.381, 5.437, 0.524], [3.844, 8.378, 12.42], [8.528, 12.494, 7.685], [2.137, 11.485, 4.696], [3.987, 13.97, 2.791], [1.179, 2.864, 13.991], [4.129, 1.756, 7.771], [4.436, 7.109, 8.926], [8.354, 6.459, 13.297], [13.505, 10.298, 6.81], [10.835, 3.166, 8.004], [8.53, 8.807, 8.771], [0.841, 10.585, 12.973], [5.694, 10.802, 3.906], [11.016, 10.951, 1.178], [10.242, 3.375, 14.252], [9.936, 8.165, 14.158], [7.024, 7.883, 3.796], [14.147, 1.847, 7.817], [9.61, 4.801, 12.392], [8.198, 5.86, 3.345], [5.458, 5.084, 9.487], [8.64, 12.905, 12.404], [2.941, 8.345, 0.127], [11.952, 6.993, 14.274], [11.291, 7.665, 10.729], [6.612, 4.331, 4.051], [7.896, 0.574, 13.041], [2.818, 9.997, 8.131], [1.19, 5.026, 8.851], [9.515, 2.726, 6.139], [6.514, 4.614, 6.383], [11.171, 11.778, 10.223], [4.602, 1.729, 12.905], [12.969, 10.419, 12.946], [0.533, 0.664, 2.937], [12.857, 9.45, 3.928], [3.8, 3.327, 9.486], [12.717, 4.196, 11.073], [1.559, 0.698, 13.093], [6.941, 10.06, 11.432], [9.365, 11.207, 4.39], [5.459, 7.764, 6.886], [0.561, 1.469, 10.012], [7.206, 14.246, 4.629], [11.257, 0.893, 11.527], [8.929, 0.018, 8.885], [4.631, 13.051, 6.61], [13.135, 9.905, 1.702], [7.472, 12.878, 1.456], [1.164, 13.084, 8.058], [6.401, 2.001, 1.594], [0.186, 7.377, 11.628], [2.24, 5.566, 2.095], [11.635, 2.199, 3.26], [6.683, 9.629, 7.597], [13.786, 9.833, 9.093], [11.914, 7.233, 4.143], [6.349, 3.239, 12.426], [5.075, 13.109, 11.687], [10.009, 0.703, 2.48], [13.144, 0.754, 4.33], [13.675, 6.156, 8.154], [4.772, 7.392, 3.226], [11.97, 1.091, 8.03], [0.037, 6.415, 1.662], [1.03, 7.867, 4.974], [2.562, 6.244, 5.859], [14.263, 4.323, 4.65], [1.852, 4.23, 12.221], [4.39, 11.909, 13.644], [12.233, 12.322, 6.671], [7.351, 2.522, 7.004], [14.07, 14.264, 13.949], [3.34, 2.932, 4.189]], "Si": [[13.09, 6.325, 10.32], [4.202, 12.419, 4.445], [10.031, 1.266, 13.43], [6.22, 14.445, 2.564], [9.979, 13.637, 10.735], [2.689, 11.898, 6.871], [10.574, 11.516, 8.019], [0.38, 3.669, 10.545], [14.02, 6.461, 3.903], [12.72, 8.167, 12.451], [7.495, 12.197, 3.633], [1.157, 11.13, 9.238], [1.994, 4.742, 4.244], [5.406, 9.917, 13.084], [4.948, 7.599, 0.962]]}}, "structure_relaxed_by_dft": {"cubic_cell_side_angstrom": 14.727, "positions_angstrom": {"Se": [[10.405, 9.341, 7.619], [9.619, 9.954, 2.489], [0.326, 13.598, 1.362], [6.657, 9.148, 0.269], [2.584, 2.037, 6.297], [11.258, 14.352, 0.344], [5.278, 11.821, 10.604], [5.335, 5.461, 12.871], [4.381, 2.225, 0.626], [1.244, 12.518, 11.38], [5.397, 5.562, 0.57], [3.844, 8.363, 12.605], [8.639, 12.659, 7.755], [2.315, 11.658, 4.765], [4.098, 14.296, 2.905], [1.328, 2.949, 14.122], [4.333, 1.944, 7.822], [4.36, 7.232, 8.973], [8.664, 6.083, 13.759], [13.641, 10.356, 7.086], [11.085, 3.11, 8.25], [8.538, 8.93, 8.993], [0.868, 10.888, 13.027], [5.865, 11.089, 3.98], [11.168, 10.89, 1.078], [10.984, 3.186, 14.378], [9.989, 8.063, 14.489], [7.048, 8.082, 3.878], [14.457, 1.956, 7.868], [10.09, 4.682, 12.699], [8.172, 6.03, 3.427], [5.466, 5.286, 9.685], [8.596, 13.305, 12.442], [2.982, 8.432, 0.091], [12.146, 7.197, 14.593], [11.552, 7.799, 11.005], [6.618, 4.537, 4.256], [8.199, 0.775, 13.245], [2.908, 10.378, 8.346], [1.255, 5.194, 9.024], [9.803, 2.869, 6.31], [6.729, 4.736, 6.6], [11.062, 11.779, 10.431], [4.862, 1.806, 13.09], [13.227, 10.616, 13.27], [0.583, 0.634, 2.895], [12.662, 9.441, 4.117], [3.932, 3.475, 9.583], [13.043, 4.284, 11.25], [1.651, 0.747, 13.246], [6.858, 10.382, 11.661], [9.541, 11.503, 4.314], [5.5, 7.928, 7.008], [0.66, 1.589, 10.043], [7.401, 14.554, 4.634], [11.543, 0.701, 11.591], [9.286, 14.672, 8.84], [4.713, 13.359, 6.683], [13.298, 10.11, 2.048], [7.535, 13.186, 1.428], [1.105, 13.35, 7.986], [6.49, 2.109, 1.698], [0.179, 7.48, 12.069], [2.229, 5.698, 2.128], [11.863, 1.984, 3.128], [6.703, 9.775, 7.823], [14.078, 10.151, 9.372], [11.991, 7.121, 4.046], [6.507, 3.44, 12.665], [4.99, 13.261, 12.402], [10.305, 0.425, 2.349], [13.429, 0.661, 4.28], [14.03, 6.462, 8.482], [4.816, 7.627, 3.258], [12.313, 1.082, 8.106], [0.008, 6.486, 1.699], [0.822, 7.952, 5.049], [2.461, 6.401, 5.859], [14.48, 4.333, 4.64], [1.987, 4.276, 12.314], [4.023, 11.736, 13.947], [12.331, 12.346, 6.89], [7.612, 2.614, 7.104], [14.368, 14.619, 14.094], [3.344, 3.053, 4.278]], "Si": [[13.385, 6.48, 10.647], [4.341, 12.688, 4.512], [10.429, 1.137, 13.569], [6.329, 0.033, 2.604], [10.101, 13.811, 10.82], [2.773, 12.184, 6.944], [10.604, 11.553, 8.184], [0.447, 3.777, 10.674], [14.158, 6.474, 3.914], [12.937, 8.367, 12.763], [7.638, 12.499, 3.611], [1.172, 11.508, 9.331], [1.954, 4.849, 4.271], [5.347, 9.945, 13.294], [5.008, 7.732, 0.974]]}}, "run_times": ["melt and quench on a learned NEP in LAMMPS, and an anneal on PET-MAD-S 1.6, 6 runs (100 atoms): 1,181 to 1,226 s each on 4 vCPUs (AMD EPYC).", "r²SCAN+rVV10 relaxation in VASP, 6 runs (100 atoms): 349 to 1,732 s each on 16 vCPUs (AMD EPYC, Intel Xeon).", "r²SCAN response to a field in VASP, 3 runs (100 atoms): 1,344 to 3,631 s each on 16 vCPUs (AMD EPYC, Intel Xeon).", "r²SCAN+rVV10 force constants in VASP, 3 runs (100 atoms): 636 to 708 s each on 16 vCPUs (AMD EPYC).", "r²SCAN+rVV10 elastic constants in VASP, 5 runs (100 atoms): 890 to 1,360 s each on 16 vCPUs (AMD EPYC, Intel Xeon).", "HSE06 levels in VASP, 4 runs (100 atoms): 193 to 267 s each on 16 vCPUs (AMD EPYC, Intel Xeon).", "r²SCAN optical spectrum in VASP, 4 runs (100 atoms): 373 to 891 s each on 16 vCPUs (AMD EPYC, Intel Xeon).", "r²SCAN response to a field in VASP, with no result: 6,404 s on 16 vCPUs (AMD EPYC).", "r²SCAN+rVV10 elastic constants in VASP, with no result: 1,311 s on 16 vCPUs (AMD EPYC)."]}